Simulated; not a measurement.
{"formula": "Zn2Mn(PO4)2", "space_group": "P-1", "property": "effective masses", "method": {"name": "r²SCAN+U without spin–orbit coupling or phonons, as the bare bands' conductivity masses, averaged over each edge's carriers at 300 K", "program": "The DFT code and BoltzTraP2 26.3.1"}, "notes": ["A carrier's mass is the harmonic mean over directions.", "The distance to the next band is the least at one k-point, among the states within 0.1 eV of the edge.", "A density-of-states mass is that of one band with both spins which would hold as many carriers.", "The moments are held in their order, which a real crystal may have lost at 300 K. Another order, even of nearly the same energy, can halve or double a heavy mass.", "These masses can depend strongly on the U, and with the same U two codes differed by a quarter in one of our tests. Real carriers in such a crystal may hop as small polarons, which are left out.", "Coordinates of k are in the reciprocal axes of the conventional cell.", "The remaining notes are on the crystal's structure and ground state.", "In our tests on oxides of divalent Mn or Ni, the gap in r²SCAN with a U was mostly too narrow, by up to 1.8 eV.", "r²SCAN+U can choose the wrong magnetic order, or give one to a crystal that really has none."], "caution": "Some of these results are doubtful; see the notes after them.", "values": {"electron_mass_mₑ": 0.45, "electron_masses_by_direction_mₑ": {"at 17° from [110]": 0.41, "at 21° from the normal to the ac plane": 0.46, "at 16° from [1−1−1]": 0.48}, "electron_density_of_states_mass_mₑ": 0.29, "effective_density_of_conduction_states_at_300_K_per_cm3": 4e+18, "conduction_bottom_at": "Γ", "distance_to_the_next_conduction_band_of_its_spin_eV": 1.33, "distance_to_the_conduction_bottom_of_the_other_spin_eV": 0.06, "hole_mass_mₑ": 6.3, "hole_masses_by_direction_mₑ": {"at 17° from [01−1]": 4.7, "at 22° from [101]": 6.2, "at 14° from [1−1−1]": 10}, "hole_density_of_states_mass_mₑ": 5.7, "effective_density_of_valence_states_at_300_K_per_cm3": 3.4e+20, "valence_top_at": "near k = (0.36, 0.13, −0.43)", "distance_to_the_next_valence_band_of_its_spin_eV": 0.83, "distance_to_the_valence_top_of_the_other_spin_eV": 1.07}, "structure": {"cell": {"a": 5.065, "b": 5.165, "c": 6.468, "alpha": 74.22, "beta": 86.49, "gamma": 65.99}, "sites": [["Zn", "2i", 0.2901, 0.2442, 0.3104], ["Mn", "1a", 0, 0, 0], ["P", "2i", 0.349, 0.3757, 0.7754], ["O", "2i", 0.1257, 0.6888, 0.6789], ["O", "2i", 0.2474, 0.2355, 0.9898], ["O", "2i", 0.3541, 0.6176, 0.1879], ["O", "2i", 0.3884, 0.1721, 0.6278]], "relaxed_in": "r²SCAN+U (U = 1.7 eV on Mn)", "starting_structure": "a calculated one from the Open Quantum Materials Database"}, "ground_state": {"method": "r²SCAN+U", "program": "dft", "energy_above_hull_meV_per_atom": 20, "magnetic_order": "ferromagnetic", "kind_of_order_is_decided_in_this_method": false}, "notes_on_the_results": {"notes": ["The remaining notes are on the crystal's structure and ground state.", "The crystal lies 20 meV per atom above another structure of this formula, one built by analogy with a form of Mg₂MnP₂O₈, in space group P2_1/c.", "The magnetic order is undecided, since the lowest states are too close to rank with confidence.", "The gap depends on the order: in r²SCAN+U and on the same k-points, another state, with opposed spins and no net moment, has a gap that is 0.08 eV wider."], "on_the_method": {"known_error": "We have no test on magnets or on bands as narrow as its holes', whose masses depend strongly on the functional and the U, and whose real carriers often hop as small polarons."}}, "run_times": {"this_property": ["r²SCAN+U single point with band energies, 6 runs (13 atoms, 320 k-points, spin-polarised): from 18 s (bands at 1 k-point) to 27 s (bands at 292 k-points) on 16 vCPUs (AMD EPYC), summing to 2.3 min.", "BoltzTraP2, band interpolation and Boltzmann transport (13 atoms, 3 bands, 693 irreducible k-points): 13 s on 4 vCPUs (AMD EPYC).", "Together these used 38 vCPU-minutes."]}}